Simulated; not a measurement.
{"material": "amorphous Ti₀.₈Al₀.₂O₁.₉ on GaAs", "family": "amorphous insulators on silicon, germanium and other cubic channels", "design": {"channel": "GaAs", "host": "Ti", "guest": "Al", "share": 0.2, "nitrogen": 0}, "what": "one periodic stack of amorphous Ti₀.₈Al₀.₂O₁.₉ and GaAs(001), with two interfaces", "formula": "Al10Ga48Ti40As40O107", "method": "A stack is periodic, with two abrupt interfaces on GaAs(001), and has no native oxide, interlayer, hydrogen or fixed charge. Both of the channel's faces end in Ga. The insulator has just enough extra anions to take the electrons of the faces' cut bonds. The insulator was melted and quenched between the faces by the learned potential PET-MAD, with every mass set to 25 u, under restraints that keep the channel whole, its back bonds free of anions, the anions apart and the film unpolarised. Then r²SCAN relaxed it for up to about eight steps at one k-point, with the channel's inner planes held, and lined up the two sides by the potentials at their atoms. The insulator's edges are medians over 6 cells of the glass alone, which PET-MAD quenched and r²SCAN relaxed. They are from PBE0 with 1/ε∞ of exact exchange, in one snapshot of PET-MAD's zero-point and 300 K vibrations. The channel's edges are HSE06's at r²SCAN's lattice, with the valence edge raised as spin–orbit coupling raises r²SCAN's. The code is our DFT code, but for the channel's lattice and spin–orbit shift and the glass's ε∞, which are VASP's.", "check_against_measurements": {"summary": "This method failed its check, against internal photoemission from one group on 12 channels and photoemission from seven groups on silicon. Between channels, a change in the insulator's conduction edge over the channel's valence edge was 0.68 eV off (root mean square), where 0.5 was allowed and predicting no change gives 0.70. A change of insulator was 0.69 eV off for electrons, against 0.64, and 0.87 for holes, against 0.92. Without silica, both were about twice as far off as predicting no change. Against internal photoemission, the conduction edges of insulators other than silica lay 0.5 eV too low on silicon, on average, and 0.5 eV too high on germanium. Barriers for holes were 0.7 eV too high on average, and Al₂O₃'s and HfO₂'s on silicon 0.9 to 2.3 eV too high. Nine of the alloy channels weren't compared, SiGe among them. The channel's gap, which the barrier for electrons subtracts, is unchecked, as are the density, the permittivity and the bonds.", "properties": {}}, "caveats": ["The potential feels no long-range field, and it sets where the ions near the interface end up, and so the interface's dipole. Melting eight pairs again in r²SCAN moved their mean barriers by up to 0.7 eV, and the standard errors leave that out.", "A stack has a gap if r²SCAN gives it over 0.3 eV at its one k-point. The others are averaged in, and the mean is unsound if they are the majority.", "By our own rule, a cell is partly crystallised if its cations' strongest Bragg peak is over half a perfect crystal's. Glassy ones have 0.15 to 0.4 of it, and some lie between.", "The hybrid's gaps of these glasses can miss those of real films by about 2 eV either way. Silica's is 9.9 eV against a measured 8.9 (Afanas'ev and Stesmans, 2000)."], "this_stack": {"electron_barrier_ev": 0.73, "hole_barrier_ev": 2.758, "r2scan_gap_at_one_k_point_ev": 1.355}, "mean_of_all_stacks": {"electron_barrier_ev": 0.835, "hole_barrier_ev": 2.652, "percent_with_a_gap": 100.0}, "partly_crystallised": false, "strongest_bragg_peak_of_the_cations": 0.168, "mean_atom_of_the_channel_faces": {"bonds_to_insulator_anions": 2.062, "bonds_to_insulator_cations": 0.312, "bonds_along_the_face": 0.0, "share_with_under_four_bonds": 0.062}, "largest_force_left_ev_angstrom": 0.199, "quench_ps": 14.7, "structure_from_learned_potential": {"lattice_angstrom": [[11.336, 0.0, 0.0], [0.0, 11.336, 0.0], [0.0, 0.0, 32.7]], "sites_fractional": [["Ga", 0.9834, 0.9791, 0.434], ["Ga", 0.2778, 0.28, 0.428], ["Ga", 0.0294, 0.533, 0.4365], ["Ga", 0.2737, 0.7811, 0.436], ["Ga", 0.4985, 0.0064, 0.431], ["Ga", 0.7057, 0.2228, 0.4369], ["Ga", 0.4898, 0.498, 0.4162], ["Ga", 0.7711, 0.7672, 0.4336], ["As", 0.121, 0.3813, 0.392], ["As", 0.3765, 0.1303, 0.3877], ["As", 0.1281, 0.8787, 0.3909], ["As", 0.3695, 0.6444, 0.3861], ["As", 0.6254, 0.3652, 0.3852], ["As", 0.8669, 0.1261, 0.3954], ["As", 0.628, 0.8752, 0.3911], ["As", 0.8766, 0.6222, 0.3927], ["Ga", 0.9957, 0.2495, 0.3493], ["Ga", 0.2482, 0.0023, 0.3468], ["Ga", 0.0028, 0.7499, 0.348], ["Ga", 0.2476, 0.5036, 0.3469], ["Ga", 0.4981, 0.2486, 0.3433], ["Ga", 0.7519, 0.0014, 0.3478], ["Ga", 0.5054, 0.755, 0.3455], ["Ga", 0.7524, 0.4991, 0.3467], ["As", 0.125, 0.125, 0.3033], ["As", 0.375, 0.375, 0.3033], ["As", 0.125, 0.625, 0.3033], ["As", 0.375, 0.875, 0.3033], ["As", 0.625, 0.125, 0.3033], ["As", 0.875, 0.375, 0.3033], ["As", 0.625, 0.625, 0.3033], ["As", 0.875, 0.875, 0.3033], ["Ga", 0.0, 0.0, 0.26], ["Ga", 0.25, 0.25, 0.26], ["Ga", 0.0, 0.5, 0.26], ["Ga", 0.25, 0.75, 0.26], ["Ga", 0.5, 0.0, 0.26], ["Ga", 0.75, 0.25, 0.26], ["Ga", 0.5, 0.5, 0.26], ["Ga", 0.75, 0.75, 0.26], ["As", 0.125, 0.375, 0.2167], ["As", 0.375, 0.125, 0.2167], ["As", 0.125, 0.875, 0.2167], ["As", 0.375, 0.625, 0.2167], ["As", 0.625, 0.375, 0.2167], ["As", 0.875, 0.125, 0.2167], ["As", 0.625, 0.875, 0.2167], ["As", 0.875, 0.625, 0.2167], ["Ga", 0.0, 0.25, 0.1733], ["Ga", 0.25, 0.0, 0.1733], ["Ga", 0.0, 0.75, 0.1733], ["Ga", 0.25, 0.5, 0.1733], ["Ga", 0.5, 0.25, 0.1733], ["Ga", 0.75, 0.0, 0.1733], ["Ga", 0.5, 0.75, 0.1733], ["Ga", 0.75, 0.5, 0.1733], ["As", 0.125, 0.125, 0.13], ["As", 0.375, 0.375, 0.13], ["As", 0.125, 0.625, 0.13], ["As", 0.375, 0.875, 0.13], ["As", 0.625, 0.125, 0.13], ["As", 0.875, 0.375, 0.13], ["As", 0.625, 0.625, 0.13], ["As", 0.875, 0.875, 0.13], ["Ga", 0.9937, 0.005, 0.0847], ["Ga", 0.2402, 0.2606, 0.0873], ["Ga", 0.9968, 0.5049, 0.0848], ["Ga", 0.2476, 0.7539, 0.0857], ["Ga", 0.5017, 0.9972, 0.0877], ["Ga", 0.7499, 0.2507, 0.0865], ["Ga", 0.4965, 0.5011, 0.0861], ["Ga", 0.7575, 0.7472, 0.0853], ["As", 0.121, 0.3841, 0.0402], ["As", 0.3716, 0.1315, 0.05], ["As", 0.1119, 0.8689, 0.0403], ["As", 0.375, 0.63, 0.0412], ["As", 0.6201, 0.3727, 0.0445], ["As", 0.8736, 0.1363, 0.0399], ["As", 0.6358, 0.8809, 0.0443], ["As", 0.8649, 0.614, 0.0391], ["Ga", 0.9696, 0.2893, 0.9947], ["Ga", 0.2424, 0.0109, 0.0112], ["Ga", 0.0043, 0.7154, 0.9948], ["Ga", 0.2336, 0.5245, 0.9973], ["Ga", 0.5127, 0.2279, 0.0039], ["Ga", 0.7251, 0.0325, 0.9985], ["Ga", 0.5355, 0.7324, 0.0058], ["Ga", 0.7307, 0.4721, 0.9901], ["O", 0.3761, 0.3516, 0.7926], ["O", 0.1144, 0.9475, 0.7943], ["O", 0.9928, 0.378, 0.687], ["O", 0.1738, 0.2473, 0.7413], ["O", 0.6617, 0.6934, 0.7126], ["Al", 0.2663, 0.9908, 0.6805], ["O", 0.4264, 0.3076, 0.6484], ["O", 0.3842, 0.1567, 0.5984], ["O", 0.0108, 0.2676, 0.5104], ["O", 0.3008, 0.4508, 0.9506], ["O", 0.522, 0.7819, 0.5195], ["O", 0.3727, 0.408, 0.443], ["O", 0.0655, 0.7977, 0.8694], ["Ti", 0.8232, 0.7235, 0.7208], ["O", 0.3122, 0.4265, 0.8648], ["O", 0.0473, 0.9335, 0.587], ["Ti", 0.341, 0.4479, 0.6581], ["O", 0.0679, 0.7147, 0.7872], ["O", 0.7275, 0.3541, 0.4698], ["O", 0.5828, 0.9657, 0.7118], ["O", 0.4512, 0.5668, 0.539], ["O", 0.6663, 0.5192, 0.5416], ["Ti", 0.1144, 0.6841, 0.6712], ["O", 0.9689, 0.4961, 0.8294], ["Ti", 0.3661, 0.1321, 0.9252], ["O", 0.8464, 0.6139, 0.7582], ["O", 0.7472, 0.133, 0.7689], ["O", 0.8644, 0.3928, 0.9732], ["O", 0.6227, 0.3332, 0.5904], ["Ti", 0.516, 0.4397, 0.7956], ["O", 0.8769, 0.9256, 0.8741], ["O", 0.4999, 0.7841, 0.9502], ["O", 0.2509, 0.5176, 0.516], ["O", 0.0564, 0.4215, 0.5814], ["O", 0.3065, 0.4661, 0.6027], ["Ti", 0.6272, 0.0616, 0.5228], ["Al", 0.3961, 0.8696, 0.5098], ["O", 0.4481, 0.0291, 0.5167], ["O", 0.3783, 0.9093, 0.6563], ["O", 0.2949, 0.1492, 0.7932], ["O", 0.1257, 0.2596, 0.8255], ["O", 0.9715, 0.088, 0.8187], ["Ti", 0.1428, 0.6581, 0.5047], ["Ti", 0.8396, 0.8204, 0.516], ["Ti", 0.1431, 0.3844, 0.7123], ["O", 0.2458, 0.8279, 0.9295], ["O", 0.5333, 0.3351, 0.8765], ["Al", 0.6737, 0.259, 0.7545], ["O", 0.5923, 0.1065, 0.9836], ["O", 0.8934, 0.875, 0.7505], ["O", 0.1755, 0.6841, 0.564], ["O", 0.6443, 0.3342, 0.8025], ["O", 0.4847, 0.5695, 0.9086], ["O", 0.0695, 0.042, 0.4753], ["O", 0.861, 0.7823, 0.5721], ["O", 0.3959, 0.8965, 0.4535], ["O", 0.8466, 0.7166, 0.8382], ["O", 0.7179, 0.7234, 0.9077], ["O", 0.1796, 0.5357, 0.6718], ["Ti", 0.3136, 0.586, 0.5697], ["Ti", 0.3428, 0.2478, 0.7474], ["O", 0.0737, 0.2086, 0.9594], ["O", 0.8267, 0.3933, 0.552], ["Ti", 0.6817, 0.294, 0.8591], ["O", 0.1235, 0.4895, 0.7537], ["O", 0.397, 0.693, 0.602], ["O", 0.515, 0.5598, 0.8296], ["O", 0.3545, 0.1211, 0.6956], ["O", 0.2164, 0.6135, 0.8903], ["Ti", 0.0704, 0.1978, 0.9055], ["Al", 0.593, 0.665, 0.93], ["O", 0.3301, 0.9066, 0.5633], ["Ti", 0.672, 0.3525, 0.5209], ["O", 0.7093, 0.193, 0.5238], ["O", 0.1947, 0.1059, 0.5539], ["O", 0.9399, 0.6011, 0.9034], ["O", 0.638, 0.6216, 0.9801], ["O", 0.601, 0.1191, 0.6568], ["O", 0.2711, 0.7674, 0.4941], ["O", 0.5234, 0.2183, 0.738], ["O", 0.9801, 0.7889, 0.9445], ["O", 0.0108, 0.192, 0.6086], ["Ti", 0.8293, 0.439, 0.6847], ["O", 0.0105, 0.5221, 0.494], ["Ti", 0.0285, 0.3349, 0.6281], ["Ti", 0.096, 0.121, 0.7851], ["Al", 0.1028, 0.0713, 0.599], ["O", 0.3056, 0.6236, 0.8071], ["O", 0.4417, 0.5648, 0.6713], ["Al", 0.6915, 0.9754, 0.6749], ["O", 0.9912, 0.6854, 0.6244], ["O", 0.3173, 0.3845, 0.7139], ["O", 0.7971, 0.3854, 0.8765], ["Ti", 0.8669, 0.7444, 0.8937], ["Ti", 0.38, 0.6112, 0.8564], ["O", 0.7824, 0.9975, 0.9481], ["O", 0.1287, 0.6266, 0.9707], ["O", 0.0007, 0.1152, 0.7416], ["O", 0.1066, 0.043, 0.8843], ["Ti", 0.2091, 0.4601, 0.9047], ["O", 0.8566, 0.3945, 0.6291], ["Ti", 0.2744, 0.2668, 0.8346], ["O", 0.4374, 0.0084, 0.8995], ["O", 0.159, 0.9458, 0.7142], ["O", 0.4346, 0.2583, 0.9531], ["O", 0.7578, 0.8425, 0.6546], ["Ti", 0.5835, 0.5613, 0.6969], ["O", 0.2024, 0.723, 0.7242], ["O", 0.8162, 0.0478, 0.6925], ["Ti", 0.0385, 0.7794, 0.5794], ["O", 0.2048, 0.0726, 0.6393], ["O", 0.2825, 0.049, 0.96], ["Ti", 0.1921, 0.6266, 0.7684], ["Ti", 0.072, 0.8515, 0.7455], ["Ti", 0.0286, 0.9559, 0.8488], ["O", 0.9163, 0.1744, 0.9009], ["O", 0.8836, 0.8677, 0.4582], ["Ti", 0.3951, 0.8576, 0.9135], ["Al", 0.5148, 0.098, 0.7031], ["Ti", 0.1268, 0.1599, 0.5043], ["O", 0.0146, 0.7629, 0.5195], ["O", 0.2649, 0.2122, 0.8905], ["Ti", 0.933, 0.6291, 0.8057], ["O", 0.2466, 0.2308, 0.4797], ["O", 0.1394, 0.6517, 0.4473], ["Al", 0.3033, 0.2018, 0.6445], ["Al", 0.35, 0.0621, 0.5579], ["O", 0.5886, 0.0862, 0.5774], ["O", 0.6938, 0.1408, 0.8722], ["O", 0.8464, 0.6075, 0.6776], ["O", 0.6094, 0.1004, 0.4591], ["Ti", 0.9764, 0.4062, 0.5339], ["O", 0.9949, 0.7514, 0.7027], ["O", 0.4112, 0.7654, 0.8692], ["Ti", 0.8221, 0.719, 0.6274], ["O", 0.7403, 0.7131, 0.4893], ["O", 0.6691, 0.4654, 0.6615], ["O", 0.6176, 0.4118, 0.9503], ["Ti", 0.8568, 0.0443, 0.7443], ["O", 0.1879, 0.3103, 0.6522], ["Ti", 0.7253, 0.4578, 0.5992], ["Ti", 0.5879, 0.6395, 0.5134], ["Ti", 0.5455, 0.2021, 0.6121], ["O", 0.0642, 0.3799, 0.899], ["Ti", 0.8086, 0.0553, 0.8992], ["Ti", 0.4046, 0.4568, 0.4984], ["Ti", 0.3271, 0.8263, 0.6138], ["Al", 0.9335, 0.4595, 0.8807], ["O", 0.7167, 0.6201, 0.6075], ["O", 0.5257, 0.5586, 0.4686], ["O", 0.5463, 0.4875, 0.7452], ["O", 0.1823, 0.7909, 0.6369], ["O", 0.7621, 0.3519, 0.7236], ["O", 0.7422, 0.9445, 0.522], ["Ti", 0.1193, 0.7361, 0.9162], ["O", 0.5023, 0.3434, 0.5143], ["Ti", 0.4868, 0.4064, 0.9244]]}, "structure_after_r2scan": {"lattice_angstrom": [[11.336, 0.0, 0.0], [0.0, 11.336, 0.0], [0.0, 0.0, 32.7]], "sites_fractional": [["Ga", 0.9879, 0.9718, 0.4344], ["Ga", 0.2803, 0.2731, 0.4282], ["Ga", 0.0333, 0.526, 0.4367], ["Ga", 0.2773, 0.7722, 0.4368], ["Ga", 0.5001, 0.9996, 0.4318], ["Ga", 0.7094, 0.2154, 0.4368], ["Ga", 0.4924, 0.4903, 0.4167], ["Ga", 0.7739, 0.7609, 0.4335], ["As", 0.1242, 0.3763, 0.3922], ["As", 0.3795, 0.125, 0.3881], ["As", 0.1321, 0.8736, 0.3915], ["As", 0.3739, 0.6384, 0.3867], ["As", 0.6288, 0.3599, 0.3858], ["As", 0.871, 0.1207, 0.3962], ["As", 0.6309, 0.8713, 0.3916], ["As", 0.8805, 0.6179, 0.393], ["Ga", 0.9959, 0.2477, 0.3492], ["Ga", 0.2483, 0.0006, 0.3467], ["Ga", 0.0033, 0.7492, 0.348], ["Ga", 0.248, 0.502, 0.3469], ["Ga", 0.498, 0.2473, 0.3435], ["Ga", 0.7525, 0.0005, 0.3479], ["Ga", 0.5056, 0.7541, 0.3455], ["Ga", 0.7523, 0.498, 0.3468], ["As", 0.125, 0.125, 0.3033], ["As", 0.375, 0.375, 0.3033], ["As", 0.125, 0.625, 0.3033], ["As", 0.375, 0.875, 0.3033], ["As", 0.625, 0.125, 0.3033], ["As", 0.875, 0.375, 0.3033], ["As", 0.625, 0.625, 0.3033], ["As", 0.875, 0.875, 0.3033], ["Ga", 0.0, 0.0, 0.26], ["Ga", 0.25, 0.25, 0.26], ["Ga", 0.0, 0.5, 0.26], ["Ga", 0.25, 0.75, 0.26], ["Ga", 0.5, 0.0, 0.26], ["Ga", 0.75, 0.25, 0.26], ["Ga", 0.5, 0.5, 0.26], ["Ga", 0.75, 0.75, 0.26], ["As", 0.125, 0.375, 0.2167], ["As", 0.375, 0.125, 0.2167], ["As", 0.125, 0.875, 0.2167], ["As", 0.375, 0.625, 0.2167], ["As", 0.625, 0.375, 0.2167], ["As", 0.875, 0.125, 0.2167], ["As", 0.625, 0.875, 0.2167], ["As", 0.875, 0.625, 0.2167], ["Ga", 0.0, 0.25, 0.1733], ["Ga", 0.25, 0.0, 0.1733], ["Ga", 0.0, 0.75, 0.1733], ["Ga", 0.25, 0.5, 0.1733], ["Ga", 0.5, 0.25, 0.1733], ["Ga", 0.75, 0.0, 0.1733], ["Ga", 0.5, 0.75, 0.1733], ["Ga", 0.75, 0.5, 0.1733], ["As", 0.125, 0.125, 0.13], ["As", 0.375, 0.375, 0.13], ["As", 0.125, 0.625, 0.13], ["As", 0.375, 0.875, 0.13], ["As", 0.625, 0.125, 0.13], ["As", 0.875, 0.375, 0.13], ["As", 0.625, 0.625, 0.13], ["As", 0.875, 0.875, 0.13], ["Ga", 0.9943, 0.0035, 0.085], ["Ga", 0.2426, 0.259, 0.0883], ["Ga", 0.9952, 0.5047, 0.0859], ["Ga", 0.2486, 0.754, 0.0854], ["Ga", 0.4988, 0.9987, 0.0872], ["Ga", 0.7505, 0.2484, 0.086], ["Ga", 0.4979, 0.4995, 0.0861], ["Ga", 0.7559, 0.7466, 0.0857], ["As", 0.1188, 0.3791, 0.0439], ["As", 0.3698, 0.1345, 0.048], ["As", 0.1125, 0.8724, 0.0398], ["As", 0.3731, 0.6253, 0.0418], ["As", 0.6202, 0.3691, 0.0438], ["As", 0.8712, 0.1276, 0.0398], ["As", 0.6304, 0.8764, 0.0447], ["As", 0.8651, 0.6139, 0.0396], ["Ga", 0.9793, 0.2759, 0.998], ["Ga", 0.2314, 0.0235, 0.0085], ["Ga", 0.0066, 0.7183, 0.9972], ["Ga", 0.2272, 0.5166, 0.001], ["Ga", 0.5148, 0.2246, 0.0021], ["Ga", 0.7217, 0.0206, 0.9987], ["Ga", 0.5345, 0.7237, 0.0065], ["Ga", 0.7437, 0.4641, 0.9921], ["O", 0.401, 0.3314, 0.7928], ["O", 0.1149, 0.9358, 0.7986], ["O", 0.0061, 0.3585, 0.6862], ["O", 0.1878, 0.2241, 0.74], ["O", 0.6737, 0.6775, 0.7107], ["Al", 0.2752, 0.9712, 0.6823], ["O", 0.4376, 0.2901, 0.6497], ["O", 0.3952, 0.1391, 0.5999], ["O", 0.0172, 0.252, 0.5118], ["O", 0.2827, 0.4298, 0.9568], ["O", 0.5293, 0.7696, 0.5201], ["O", 0.3766, 0.3993, 0.4441], ["O", 0.0833, 0.7802, 0.8719], ["Ti", 0.8343, 0.7055, 0.7207], ["O", 0.3443, 0.4062, 0.8702], ["O", 0.0627, 0.9178, 0.5875], ["Ti", 0.3514, 0.4302, 0.6586], ["O", 0.076, 0.6999, 0.7886], ["O", 0.7347, 0.3453, 0.4703], ["O", 0.608, 0.9511, 0.7127], ["O", 0.4601, 0.5548, 0.5404], ["O", 0.6736, 0.5059, 0.5425], ["Ti", 0.1266, 0.6674, 0.6733], ["O", 0.985, 0.4833, 0.8306], ["Ti", 0.3821, 0.1168, 0.9237], ["O", 0.8504, 0.6034, 0.7608], ["O", 0.7556, 0.1119, 0.7692], ["O", 0.8801, 0.3851, 0.9767], ["O", 0.6334, 0.3185, 0.5907], ["Ti", 0.538, 0.4231, 0.796], ["O", 0.8946, 0.9111, 0.8754], ["O", 0.5082, 0.7707, 0.9496], ["O", 0.2602, 0.5058, 0.5172], ["O", 0.0672, 0.4061, 0.5815], ["O", 0.3186, 0.4509, 0.6034], ["Ti", 0.6352, 0.0521, 0.5216], ["Al", 0.4031, 0.857, 0.5103], ["O", 0.4566, 0.0168, 0.5174], ["O", 0.3929, 0.8946, 0.6587], ["O", 0.3078, 0.1319, 0.7947], ["O", 0.1586, 0.2781, 0.8203], ["O", 0.0235, 0.1012, 0.836], ["Ti", 0.1526, 0.6428, 0.5052], ["Ti", 0.8468, 0.8099, 0.5151], ["Ti", 0.1551, 0.3639, 0.7129], ["O", 0.256, 0.8055, 0.9328], ["O", 0.5658, 0.3185, 0.8716], ["Al", 0.6862, 0.2393, 0.7527], ["O", 0.5959, 0.1034, 0.9818], ["O", 0.9032, 0.8635, 0.7502], ["O", 0.184, 0.6713, 0.5654], ["O", 0.6686, 0.319, 0.7998], ["O", 0.4954, 0.5521, 0.9098], ["O", 0.0713, 0.0261, 0.478], ["O", 0.8697, 0.7729, 0.5725], ["O", 0.3989, 0.8879, 0.4546], ["O", 0.8589, 0.7014, 0.8414], ["O", 0.7324, 0.6973, 0.9115], ["O", 0.1923, 0.5188, 0.6728], ["Ti", 0.3225, 0.5729, 0.571], ["Ti", 0.3564, 0.2287, 0.748], ["O", 0.0948, 0.185, 0.9669], ["O", 0.8362, 0.3821, 0.5521], ["Ti", 0.7113, 0.2689, 0.8548], ["O", 0.1278, 0.4716, 0.7531], ["O", 0.4056, 0.6792, 0.6038], ["O", 0.5244, 0.5439, 0.8296], ["O", 0.3673, 0.1013, 0.6969], ["O", 0.2237, 0.5847, 0.894], ["Ti", 0.0793, 0.1668, 0.9126], ["Al", 0.6015, 0.6477, 0.9326], ["O", 0.3404, 0.8928, 0.5647], ["Ti", 0.6804, 0.3419, 0.5211], ["O", 0.7195, 0.1821, 0.5239], ["O", 0.2058, 0.0926, 0.555], ["O", 0.9576, 0.5803, 0.9055], ["O", 0.6359, 0.6088, 0.9838], ["O", 0.6123, 0.0991, 0.6563], ["O", 0.2785, 0.7541, 0.4953], ["O", 0.5365, 0.1981, 0.7374], ["O", 0.9856, 0.776, 0.9441], ["O", 0.0222, 0.1743, 0.6095], ["Ti", 0.8434, 0.4205, 0.684], ["O", 0.0212, 0.5085, 0.4947], ["Ti", 0.0413, 0.3179, 0.628], ["Ti", 0.1135, 0.1121, 0.7906], ["Al", 0.1162, 0.0556, 0.5998], ["O", 0.3059, 0.5942, 0.8098], ["O", 0.4519, 0.5471, 0.6721], ["Al", 0.7095, 0.9643, 0.6733], ["O", 0.0037, 0.6763, 0.625], ["O", 0.3285, 0.3675, 0.7154], ["O", 0.8224, 0.3588, 0.8749], ["Ti", 0.8805, 0.7226, 0.8974], ["Ti", 0.3885, 0.5871, 0.8581], ["O", 0.7759, 0.9674, 0.9493], ["O", 0.1301, 0.626, 0.9755], ["O", 0.0008, 0.1062, 0.7527], ["O", 0.1203, 0.0107, 0.899], ["Ti", 0.2224, 0.4293, 0.9071], ["O", 0.8691, 0.3772, 0.6287], ["Ti", 0.298, 0.2562, 0.8354], ["O", 0.4449, 0.992, 0.897], ["O", 0.1685, 0.9327, 0.7178], ["O", 0.4496, 0.2555, 0.9482], ["O", 0.7752, 0.8294, 0.6553], ["Ti", 0.5956, 0.5446, 0.6962], ["O", 0.2142, 0.7058, 0.7268], ["O", 0.8346, 0.0414, 0.6895], ["Ti", 0.0462, 0.766, 0.578], ["O", 0.2162, 0.0541, 0.6408], ["O", 0.3068, 0.033, 0.96], ["Ti", 0.1977, 0.6065, 0.7697], ["Ti", 0.0792, 0.8371, 0.7483], ["Ti", 0.0498, 0.9401, 0.8563], ["O", 0.9226, 0.1498, 0.9145], ["O", 0.8882, 0.8588, 0.4586], ["Ti", 0.401, 0.8412, 0.9135], ["Al", 0.5276, 0.0762, 0.703], ["Ti", 0.1337, 0.1441, 0.5054], ["O", 0.0213, 0.7464, 0.5196], ["O", 0.2711, 0.1914, 0.8903], ["Ti", 0.9412, 0.6152, 0.8076], ["O", 0.2494, 0.2139, 0.4788], ["O", 0.146, 0.6424, 0.4481], ["Al", 0.3156, 0.1833, 0.6458], ["Al", 0.3599, 0.0479, 0.5587], ["O", 0.5992, 0.0751, 0.5769], ["O", 0.7158, 0.1177, 0.8709], ["O", 0.8631, 0.5877, 0.6794], ["O", 0.6131, 0.0935, 0.4599], ["Ti", 0.9861, 0.392, 0.534], ["O", 0.0073, 0.7353, 0.7051], ["O", 0.4116, 0.744, 0.8706], ["Ti", 0.8368, 0.7077, 0.6265], ["O", 0.7471, 0.702, 0.4897], ["O", 0.6822, 0.4498, 0.6612], ["O", 0.648, 0.4057, 0.9465], ["Ti", 0.8639, 0.0288, 0.7422], ["O", 0.201, 0.293, 0.6523], ["Ti", 0.7366, 0.4425, 0.5994], ["Ti", 0.5953, 0.6279, 0.5141], ["Ti", 0.5564, 0.1867, 0.6123], ["O", 0.0754, 0.3509, 0.9008], ["Ti", 0.8192, 0.0326, 0.9029], ["Ti", 0.4142, 0.4455, 0.4991], ["Ti", 0.3385, 0.8137, 0.6158], ["Al", 0.9536, 0.4391, 0.8816], ["O", 0.733, 0.6047, 0.6084], ["O", 0.5321, 0.5476, 0.4695], ["O", 0.5641, 0.472, 0.7452], ["O", 0.1988, 0.7781, 0.6424], ["O", 0.776, 0.3293, 0.7218], ["O", 0.7475, 0.9324, 0.522], ["Ti", 0.1318, 0.7117, 0.9191], ["O", 0.5101, 0.3307, 0.515], ["Ti", 0.5201, 0.3885, 0.9192]]}, "definitions": "The barrier for holes is the channel's valence edge less the insulator's, and that for electrons is the insulator's conduction edge less the channel's. By our own rule, the glass's valence edge passes over one filled level for every 20 anions, which in oxides usually puts it 0.2 to 0.7 eV under the highest, and with nitrogen can put it further. Its conduction edge passes over up to as many empty levels that are spread over fewer than ten atoms.", "run_times": ["r²SCAN and HSE06 on the channel's crystal in our DFT code (8 atoms): 46 s on 16 vCPUs (Intel Xeon).", "melt, quench and vibrations of the glass with PET-MAD, 6 runs (116 atoms): 2,775 to 2,867 s each on 4 vCPUs (AMD EPYC).", "r²SCAN relaxation of the glass in our DFT code, 6 runs (116 atoms): 217 to 786 s each on 16 vCPUs (AMD EPYC, Intel Xeon).", "levels of the glass in our DFT code, once with HSE06 and twice with dielectric-dependent PBE0, 6 runs (116 atoms): 371 to 501 s each on 16 vCPUs (AMD EPYC, Intel Xeon).", "melt and quench of the insulator on the channel with PET-MAD, 10 runs (245 atoms): 819 to 1,539 s each on 16 vCPUs (AMD EPYC, Intel Xeon).", "r²SCAN relaxation of the stack in our DFT code, 10 runs (245 atoms): 288 to 1,048 s each on 16 vCPUs (AMD EPYC, Intel Xeon)."]}